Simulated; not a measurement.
{"series": "As in place of Si at the grain boundaries of CoSi2 (fluorite)", "what_changes": "the boundary", "about": "These values are gathered from the members' own records, and the series may have further members that aren't given here. A pair of members is compared in the methods that have both. The methods disagree on it if two put it in opposite orders, each by more than any stated margin, and it's otherwise too close to tell if one is within that margin. Signs are counted likewise. A percentage is null where the mean size is within the margin. Agreement between methods doesn't show that they're right.", "quantities": [{"quantity": "segregation energy, in eV: the guest's lowest form at the boundary less its lowest in the bulk, so negative where it's bound", "methods_and_checks": ["r²SCAN relaxations, from a learned potential's search, with the other methods as single points on those structures, scaled to their own lattices. They're at 0 K, with one guest in a small periodic cell. A guest is kept to its named sort of site, in the bulk too, though it may prefer another. In our tests on 6 cases in conducting compounds, twice the area moved the lowest segregation energy by 0.03 eV on average (3% of the mean size, and at most 0.05 eV), and the change in the work of separation by 0.02 eV on average (2% of the mean size, and at most 0.03 eV). Harder searches on other potentials found a form over 0.05 eV lower, in the bulk or at the boundary, in 1 of 20 random cases, and on the faces in 1 of 20. The wider cells were of NiAl, RuAl and TiN, the searches were in those, ZrN and TaN, and neither had a silicide or an antisite. Too few measurements could be compared to pass or fail our segregation energies in conducting compounds. Against the only one, a loosely measured free energy in NiAl, r²SCAN bound the guest too strongly, by 438% of the measured size."], "members": [{"member": "Σ3 (112)[1-10] symmetric tilt boundary", "r²SCAN": -0.18, "PBEsol": -0.21, "RPBE": -0.22}, {"member": "Σ9 (221)[1-10] symmetric tilt boundary", "r²SCAN": -0.29, "PBEsol": -0.27, "RPBE": -0.29}, {"member": "Σ11 (113)[1-10] symmetric tilt boundary", "r²SCAN": -0.14, "PBEsol": -0.17, "RPBE": -0.21}, {"member": "Σ5 (310)[001] symmetric tilt boundary", "r²SCAN": -0.73, "PBEsol": -0.69, "RPBE": -0.68}], "agreement": {"margin": 0.05, "all methods": {"on_each_member's_sign": {"agree": 4, "disagree": 0}, "on_each_pair's_order": {"agree": 5, "disagree": 0, "too_close_to_tell": 1}}, "PBEsol against r²SCAN": {"on_each_member's_sign": {"agree": 4, "disagree": 0}, "on_each_pair's_order": {"agree": 5, "disagree": 0, "too_close_to_tell": 1}, "mean_difference": 0.0, "mean_absolute_difference_as_percent_of_the_mean_size": 9.0, "mean_absolute_difference_in_changes_between_members_as_percent_of_their_mean_size": 13.8}, "RPBE against r²SCAN": {"on_each_member's_sign": {"agree": 4, "disagree": 0}, "on_each_pair's_order": {"agree": 5, "disagree": 0, "too_close_to_tell": 1}, "mean_difference": -0.015, "mean_absolute_difference_as_percent_of_the_mean_size": 11.9, "mean_absolute_difference_in_changes_between_members_as_percent_of_their_mean_size": 21.3}}}, {"quantity": "change in the ideal work of separation, in eV for each guest, when the boundary is parted into two free faces, with the guest in its lowest form on or just under either face", "methods_and_checks": ["r²SCAN relaxations, from a learned potential's search, with the other methods as single points on those structures, scaled to their own lattices. They're at 0 K, with one guest in a small periodic cell. A guest is kept to its named sort of site, in the bulk too, though it may prefer another. In our tests on 6 cases in conducting compounds, twice the area moved the lowest segregation energy by 0.03 eV on average (3% of the mean size, and at most 0.05 eV), and the change in the work of separation by 0.02 eV on average (2% of the mean size, and at most 0.03 eV). Harder searches on other potentials found a form over 0.05 eV lower, in the bulk or at the boundary, in 1 of 20 random cases, and on the faces in 1 of 20. The wider cells were of NiAl, RuAl and TiN, the searches were in those, ZrN and TaN, and neither had a silicide or an antisite. Too few measurements could be compared to pass or fail our changes to cohesion in conducting compounds. r²SCAN had the right sign for 0 of 2 guests that mechanical tests find to strengthen NiAl's boundaries, or for 2 of 2 with the guest left where the cut finds it. No other compound was checked."], "members": [{"member": "Σ3 (112)[1-10] symmetric tilt boundary", "note": "So its faces are metastable, and the value of a guest that disturbs them is unsure by up to about 0.9 eV.", "r²SCAN": -1.26, "PBEsol": -1.12, "RPBE": -1.19}, {"member": "Σ9 (221)[1-10] symmetric tilt boundary", "r²SCAN": -1.13, "PBEsol": -1.06, "RPBE": -1.08}, {"member": "Σ11 (113)[1-10] symmetric tilt boundary", "note": "In r²SCAN, on the faces, the cell without the guest is magnetic, which may be an artefact. So its faces are metastable, and the value of a guest that disturbs them is unsure by up to about 0.6 eV.", "r²SCAN": -1.56, "PBEsol": -1.42, "RPBE": -1.41}, {"member": "Σ5 (310)[001] symmetric tilt boundary", "note": "In r²SCAN and RPBE, on the faces, the cell without the guest is magnetic, which may be an artefact. So its faces are metastable, and the value of a guest that disturbs them is unsure by up to about 0.6 eV. ", "r²SCAN": -1.2, "PBEsol": -1.13, "RPBE": -1.15}], "agreement": {"margin": 0.05, "all methods": {"on_each_member's_sign": {"agree": 4, "disagree": 0}, "on_each_pair's_order": {"agree": 5, "disagree": 0, "too_close_to_tell": 1}}, "PBEsol against r²SCAN": {"on_each_member's_sign": {"agree": 4, "disagree": 0}, "on_each_pair's_order": {"agree": 5, "disagree": 0, "too_close_to_tell": 1}, "mean_difference": 0.105, "mean_absolute_difference_as_percent_of_the_mean_size": 8.2, "mean_absolute_difference_in_changes_between_members_as_percent_of_their_mean_size": 20.7}, "RPBE against r²SCAN": {"on_each_member's_sign": {"agree": 4, "disagree": 0}, "on_each_pair's_order": {"agree": 5, "disagree": 0, "too_close_to_tell": 1}, "mean_difference": 0.08, "mean_absolute_difference_as_percent_of_the_mean_size": 6.2, "mean_absolute_difference_in_changes_between_members_as_percent_of_their_mean_size": 23.7}}}]}